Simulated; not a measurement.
{"reaction": "AlMe2(nPr) → AlMe2 + nPr", "what": "Loss of nPr from dimethyl(propyl)aluminium as a radical, in the gas", "ligands": {"Me": "methyl", "nPr": "propyl"}, "about": "Each species is calculated as one uncharged molecule in vacuum, in its lowest form found, whatever its form in a real solid, liquid or vapour. Molecules are chosen to fill series, and some have never been made.", "series": ["Loss of nPr from MMe2(nPr) as a radical, in the gas", "Loss of X from AlMe2X as a radical, in the gas", "Loss of nPr from Al(nPr)Z2 as a radical, in the gas"], "method": {"program": "The DFT code, in Gaussian basis sets, with all electrons and scalar relativity (X2C).", "structures": "Shapes, conformers and spins were searched with the learned potential OrbMol-v2. The lowest few of each spin were then relaxed in PBE0-D3(BJ), which also gave the harmonic vibrations. That used x2c-TZVPPall on C and H, and the energies' basis on other atoms.", "energies": "Single points on those structures, each with a search for lower electronic states, in x2c-TZVPPall (quadruple zeta from K on) with added diffuse functions, and with no counterpoise correction. Open shells are unrestricted, and so is a singlet where that lowers it. Each species has the spin that is lowest in ωB97M-V, which is the main method. ωB97M(2) is a double hybrid.", "CCSD(T)": "On restricted Hartree–Fock orbitals, in x2c-TZVPPall, plus MP2's change on going to x2c-QZVPPall with added diffuse functions. Hf to Hg instead have cc-pwCVTZ-PP and cc-pwCVQZ-PP, with core potentials. The valence is correlated, with any shells just under it, and the rest is frozen. It isn't extrapolated to a complete basis.", "thermal_terms": "An ideal gas at 1 bar, of rigid rotors with PBE0-D3(BJ)'s unscaled harmonic vibrations. The entropy of modes under about 100 cm⁻¹ is damped by Grimme's formula. Only one conformer counts, so entropies and free energies of floppy molecules are rough. All the methods share these terms, and the spin–orbit shift.", "charges_and_bond_orders": "Intrinsic charges and spin populations come from the DFT code's own form of intrinsic atomic orbitals, and bond orders are Wiberg–Mayer indices in similar orbitals.", "spin_orbit_coupling": "Only degenerate radicals' first-order lowering is counted, from their PBE0 orbitals, or for a free atom from the DFT code's built-in PBE atom."}, "check_against_measurements": "This reaction counts as unchecked, as the check had too few cases like it. On 36 measured main-group bond enthalpies (nearly all to H, halogens or alkyls, and none of them to Ga or In), ωB97M-V is off by a mean of 10 kJ/mol (3.1%), and passes the marks that were set beforehand.", "check_of_the_search": "Of 139 random reactions that were searched again, with 2.5 times the effort and other random starts, 0 of 263 species and 2 of 32 saddles came out over 4 kJ/mol lower. The largest fall in a barrier was 41 kJ/mol (13%). The reaction enthalpies moved by a mean of 0.1 kJ/mol (0.04%). That leaves out 1 whose repeat hadn't ended.", "products_less_reactants": {"enthalpy_at_298_K_kJ_per_mol": {"ωB97M-V": 335.1, "PBE0-D3(BJ)": 308.7, "r²SCAN-D4": 296.1, "ωB97M(2)": 331.7, "CCSD(T)": 326.1}, "agreement": "The 5 values agree on its sign. They span 39 kJ/mol, or 12% of ωB97M-V's.", "its_parts_kJ_per_mol": {"ωB97M-V electronic energy": 347.4, "spin–orbit shift": 0.0, "PBE0-D3(BJ) zero-point energy": -15.0, "heating to 298 K": 2.7}, "PBE0-D3(BJ)_entropy_at_298_K_J_per_mol_K": 174, "ωB97M-V_Gibbs_energy_at_1_bar_kJ_per_mol": {"298 K": 283, "500 K": 246, "700 K": 210}, "D3(BJ)_dispersion's_part_of_PBE0's_value_kJ_per_mol": 9.9}, "the_broken_bond_in_PBE0-D3(BJ)": {"ligand": "nPr", "distances_Å": {"Al–C": 1.968}, "bond_order": 0.81, "relaxed_force_constant_N_per_m": 215, "ligand's_intrinsic_charge_e": -0.37, "ligand's_Bader_charge_e": -0.76, "electronic_energy_to_part_the_unrelaxed_fragments_kJ_per_mol": 360, "their_relaxation_afterwards_kJ_per_mol": {"the rest": -1, "the ligand": -39}}, "ceilings_on_the_rate": {"method": "A rough ceiling, as no path was searched: the equilibrium constant, times the rate at which the two products would rejoin if every collision of hard spheres 5 Å across did so, and at most kT/h. A barrier to rejoining, a change of spin or the need to line up makes the real rate lower, perhaps by powers of ten. It's the forward rate alone, in the high-pressure limit, so a small molecule at a reactor's pressure can be far slower, and a surface far faster. The rates aren't checked against measurements, and an error of 10 kJ/mol changes one 8-fold at 300 °C. The methods share their entropies, whose error can be tenfold too, and isn't in the spread.", "200 °C": {"log10_of_the_rate_per_s": {"ωB97M-V": -17.8, "PBE0-D3(BJ)": -14.9, "r²SCAN-D4": -13.5, "ωB97M(2)": -17.5, "CCSD(T)": -16.9}, "spread_across_methods_in_powers_of_ten": 4.3, "in_ωB97M-V": {"set_by": "the products' parting", "ΔH_kJ_per_mol": 335, "log10_of_the_prefactor_of_exp(−ΔH/RT)_per_s": 19.1}}, "300 °C": {"log10_of_the_rate_per_s": {"ωB97M-V": -11.4, "PBE0-D3(BJ)": -9.0, "r²SCAN-D4": -7.8, "ωB97M(2)": -11.1, "CCSD(T)": -10.6}, "spread_across_methods_in_powers_of_ten": 3.6, "in_ωB97M-V": {"set_by": "the products' parting", "ΔH_kJ_per_mol": 334, "log10_of_the_prefactor_of_exp(−ΔH/RT)_per_s": 19.0}}, "400 °C": {"log10_of_the_rate_per_s": {"ωB97M-V": -6.8, "PBE0-D3(BJ)": -4.8, "r²SCAN-D4": -3.8, "ωB97M(2)": -6.6, "CCSD(T)": -6.1}, "spread_across_methods_in_powers_of_ten": 3.0, "in_ωB97M-V": {"set_by": "the products' parting", "ΔH_kJ_per_mol": 333, "log10_of_the_prefactor_of_exp(−ΔH/RT)_per_s": 19.0}}}, "species": [{"species": "AlMe2(nPr)", "name": "dimethyl(propyl)aluminium", "formula": "C5H13Al", "spin": "singlet", "starts_relaxed": {"by the learned potential": 32, "by DFT, until clearly higher": 3}, "in_PBE0-D3(BJ)": {"bonds_to_the_centre": [{"ligand": "Me", "count": 2, "distances_Å": {"Al–C": 1.958}, "bond_order": 0.83, "relaxed_force_constant_N_per_m": 225, "ligand's_intrinsic_charge_e": -0.39}, {"ligand": "nPr", "count": 1, "distances_Å": {"Al–C": 1.968}, "bond_order": 0.81, "relaxed_force_constant_N_per_m": 215, "ligand's_intrinsic_charge_e": -0.37}], "angles_degrees": {"C–Al–C": [119, 120, 121]}, "centre's_charge_e": {"intrinsic": 1.15, "Bader": 2.29}, "dipole_moment_D": 0.19, "highest_filled_level_eV": -7.06, "orbital_gap_eV": 6.65, "zero_point_energy_kJ_per_mol": 429.1, "entropy_at_298_K_J_per_mol_K": 424, "strongest_harmonic_infrared_bands_[cm⁻¹,km/mol]": [[691, 86], [710, 106], [747, 149], [3025, 71], [3093, 89]], "atoms_Å": "Al 0.000 0.000 0.000; C 0.440 -1.056 -1.589; H -0.469 -1.329 -2.137; H 0.922 -1.999 -1.313; H 1.099 -0.536 -2.287; C -1.010 -0.849 1.449; H -1.171 -0.193 2.307; H -1.994 -1.179 1.097; H -0.502 -1.749 1.810; C 1.747 1.722 2.311; C 0.649 2.437 1.542; C 0.499 1.900 0.120; H 2.708 1.816 1.798; H 1.868 2.119 3.321; H 1.529 0.652 2.408; H 0.863 3.512 1.533; H -0.297 2.326 2.084; H -0.266 2.473 -0.423; H 1.425 2.069 -0.443"}}, {"species": "AlMe2", "name": "dimethylaluminium", "formula": "C2H6Al", "spin": "doublet", "⟨S²⟩_in_ωB97M-V": 0.751, "starts_relaxed": {"by the learned potential": 16, "by DFT, until clearly higher": 1}, "in_PBE0-D3(BJ)": {"bonds_to_the_centre": [{"ligand": "Me", "count": 2, "distances_Å": {"Al–C": 1.969}, "bond_order": 0.87, "relaxed_force_constant_N_per_m": 207, "ligand's_intrinsic_charge_e": -0.38}], "angles_degrees": {"C–Al–C": [118]}, "centre's_charge_e": {"intrinsic": 0.76, "Bader": 1.49}, "centre's_intrinsic_spin_population": 0.82, "dipole_moment_D": 0.43, "highest_filled_level_eV": -4.98, "orbital_gap_eV": 3.22, "zero_point_energy_kJ_per_mol": 182.5, "entropy_at_298_K_J_per_mol_K": 312, "strongest_harmonic_infrared_bands_[cm⁻¹,km/mol]": [[672, 60], [738, 74], [1185, 15], [3021, 20], [3096, 20]], "atoms_Å": "Al 0.000 0.000 0.000; C 1.318 0.238 1.444; H 0.907 0.658 2.362; H 1.767 -0.732 1.685; H 2.128 0.891 1.100; C 0.656 -0.666 -1.733; H 1.182 -1.616 -1.586; H -0.125 -0.820 -2.479; H 1.383 0.043 -2.143"}}, {"species": "nPr", "name": "propyl radical", "formula": "C3H7", "smiles": "[CH2]CC", "spin": "doublet", "⟨S²⟩_in_ωB97M-V": 0.753}], "run_times": ["search over shapes, conformers and spins, with the learned potential OrbMol-v2, 3 runs (9 to 19 atoms): 22 to 83 s each on 4 vCPUs (AMD EPYC).", "PBE0-D3(BJ) relaxations and vibrations, in the DFT code (19 atoms): 142 s on 8 vCPUs (AMD EPYC).", "single points in four functionals, with PBE0's charges and bond orders, in the DFT code (19 atoms): 89 s on 8 vCPUs (AMD EPYC).", "PBE0-D3(BJ) relaxations and vibrations, in the DFT code, 2 runs (9 to 10 atoms): 15 to 30 s each on 4 vCPUs (AMD EPYC).", "single points in four functionals, with PBE0's charges and bond orders, in the DFT code, 2 runs (9 to 10 atoms): 35 to 47 s each on 4 vCPUs (AMD EPYC).", "CCSD(T) in a triple-zeta basis, and MP2 in a quadruple-zeta one, in the DFT code (19 atoms): 151 s on 16 vCPUs (AMD EPYC).", "CCSD(T) in a triple-zeta basis, and MP2 in a quadruple-zeta one, in the DFT code, 2 runs (9 to 10 atoms): 18 to 22 s each on 8 vCPUs (AMD EPYC).", "PBE0-D3(BJ) single points of the two unrelaxed fragments, in the DFT code (9 atoms): 7 s on 4 vCPUs (AMD EPYC)."]}